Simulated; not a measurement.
{"formula": "Ca2Co2Ga3", "space_group": "C2/m", "property": "relaxed structure and formation energy", "method": {"name": "r²SCAN", "program": "dft", "known_error": "On magnetic metals in our tests, it missed measured formation enthalpies by 0.08 eV per atom and volumes by 2% on average. Its competing phases and elements may have used any of our builds. Put on one zero, their energies agreed within 0.13 meV per atom in nine of ten, but about one magnetic run in fifty ended in another state."}, "notes": ["A learned potential took the relaxation's first steps, and DFT finished it. No distortion of lower symmetry was looked for, except any that an order of spins or orbitals brings, so the crystal may be unstable against one.", "The hull is built from a list of measured and predicted phases of these elements, in the same method. Most of those were relaxed by a learned potential and then loosely by DFT, which in a few left the potential's cell as it was.", "In our tests the cohesive energies of 22 transition metals missed by 0.4 eV per atom on average, and a compound carries its elements' errors in proportion.", "The states at the Fermi level are averaged over about 0.1 eV.", "A label such as Ga1 counts that element's sites, in the structure's order.", "The formation energy is relative to fcc Ca, ferromagnetic fcc Co (lower in r²SCAN than its usual form) and α-Ga.", "Our list of phases has no other structure of this formula, so none was compared.", "r²SCAN puts the magnetic metals Cr, Fe and Co too low in energy beside many of their compounds, so one that has been made can seem unstable, most of all where that element is among its competing phases. In our tests, the formation energies of CoSb, Co₂P, Zr₂Co, HfCo₂, FeGe, FeSi and Cr₃Si lay about 0.1 to 0.2 eV per atom above measured ones, but those of Pt's alloys with Cr or Fe (CrPt₃, FePt, FePt₃ and Fe₃Pt) lay about as far below.", "r²SCAN can give a metal moments that are too large, or that the real one lacks, and can choose the wrong order."], "values": {"formation_energy_eV_per_atom": -0.29, "energy_above_hull_meV_per_atom": 122, "cohesive_energy_eV_per_atom": 3.45, "band_gap_eV": 0.0, "states_at_fermi_level_per_eV_per_atom": 0.47, "unenhanced_sommerfeld_coefficient_mJ_per_K2_per_mol_of_atoms": 1.1, "density_g_per_cm3": 5.24, "volume_Å3_per_atom": 18.45, "magnetic_order": "antiferromagnetic", "kind_of_order_is_decided_in_this_method": true, "net_moment_μB_per_formula_unit": 0.0, "dimensions_of_bonding": 3, "is_polar": false, "nearest_neighbours_Å": {"Co–Ga": 2.38, "Ca–Co": 2.82}, "neighbours": {"Ca": "4 Co (1 at 2.82, 2 at 3.12 and 1 at 3.26 Å), 8 Ga at 3.12 to 3.41 Å and 3 Ca (1 at 3.46 and 2 at 3.58 Å)", "Co": "5 Ga (2 at 2.38, 1 at 2.51 and 2 at 2.57 Å), 1 Co at 2.58 Å and 4 Ca (1 at 2.82, 2 at 3.12 and 1 at 3.26 Å)", "Ga1": "4 Co at 2.38 Å, 2 Ga at 2.75 Å and 6 Ca (2 at 3.20 and 4 at 3.41 Å) [distorted icosahedron]", "Ga2": "3 Co (1 at 2.51 and 2 at 2.57 Å), 3 Ga (2 at 2.62 and 1 at 2.75 Å) and 5 Ca (1 at 3.12, 2 at 3.13 and 2 at 3.34 Å)"}, "lowest_mixture_of_other_formulas": [{"formula": "Ca3Ga5", "space_group": "Cmcm", "share_of_atoms": 0.571, "formation_energy_eV_per_atom": -0.588, "structure_is_from": "the Materials Project"}, {"formula": "Co", "share_of_atoms": 0.286}, {"formula": "CaGa", "space_group": "Cmcm", "share_of_atoms": 0.143, "formation_energy_eV_per_atom": -0.534, "structure_is_from": "the Materials Project"}], "energy_above_that_mixture_meV_per_atom": 122}, "structure": {"cell": {"a": 10.371, "b": 3.997, "c": 7.224, "beta": 120.4}, "sites": [["Ca", "4i", 0.3571, 0, 0.2347], ["Co", "4i", 0.3866, 0, 0.807], ["Ga", "2a", 0, 0, 0], ["Ga", "4i", 0.1559, 0, 0.4413]], "relaxed_in": "r²SCAN", "before_relaxation": {"source": "a calculated one from the Alexandria database", "space_group": "C2/m", "cell": {"a": 10.393, "b": 3.92, "c": 7.197, "beta": 118.28}, "sites": [["Ca", "4i", 0.3583, 0, 0.2314], ["Co", "4i", 0.3808, 0, 0.7999], ["Ga", "2a", 0, 0, 0], ["Ga", "4i", 0.1517, 0, 0.4435]]}}, "run_times": {"relaxation_and_ground_state": ["The learned potential PET-OMat, first guess at the structure, which DFT may not use (7 atoms): 23 s on 4 vCPUs (AMD EPYC).", "r²SCAN single point, 7 runs (7 atoms): from 12 s (72 k-points, spin-polarised) to 26 s (240 k-points, spin-polarised, light settings) on 4 vCPUs (AMD EPYC), summing to 2.2 min.", "r²SCAN single point, 14 runs (spin-polarised): from 8 s (14 atoms, 120 k-points, light settings) to 23 s (14 atoms, 378 k-points) on 16 vCPUs (AMD EPYC), summing to 3.3 min.", "r²SCAN relaxation, 2 runs (spin-polarised): 12 s (7 atoms, 288 k-points, 7 steps) and 24 s (14 atoms, 140 k-points, 6 steps) on 16 vCPUs (AMD EPYC).", "r²SCAN single point with band energies (14 atoms, 378 k-points, bands at 232 k-points, spin-polarised): 72 s on 16 vCPUs (AMD EPYC).", "Together these used 92 vCPU-minutes."]}}